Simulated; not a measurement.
{"formula": "CsRb2I2Br", "space_group": "I4/mmm", "property": "refractive index and optical absorption", "method": {"name": "r²SCAN+rVV10 by independent particles, moved to HSE06's gap, without excitons, local fields, phonons or spin–orbit coupling", "program": "dft", "known_error": "In our tests on 54 crystals with direct gaps over 1.2 eV, it missed the refractive index measured below the gap by 3% on average, while Abbe numbers were about a quarter too high, and absorption near the edge was often only half the measured."}, "notes": ["The onsets rest on HSE06's gap, which is too narrow in such halides, and leave out excitons, which lower a real edge and so take back part of that error. In our tests on five, that gap lay from 1.5 eV under the measured edge of absorption to 0.3 above it.", "The remaining notes are on the crystal's structure and ground state.", "The gap of a halide in r²SCAN+rVV10 is typically 25 to 35% too narrow, by our tests.", "With spin–orbit coupling a gap in r²SCAN+rVV10 is usually too narrow, so it needn't be nearer the real one than the gap without."], "caution": "Some of these results are doubtful; see the notes after them.", "values": {"refractive_index_at_long_wavelengths": 1.67, "electronic_permittivity": 2.81, "refractive_index_at_589_nm": 1.71, "birefringence_at_long_wavelengths": 0.004, "birefringence_at_589_nm": 0.004, "abbe_number": 30, "onset_of_direct_absorption_at_1_per_μm_eV": 4.96, "onset_above_band_gap_eV": 0.04, "onset_of_direct_absorption_at_10_per_μm_eV": 5.75, "direct_absorption_at_589_nm_per_μm": 0, "efficiency_of_an_ideal_solar_cell_0.5_μm_thick_by_direct_absorption_percent": 0.0}, "structure": {"cell": {"a": 5.139, "c": 21.857}, "sites": [["Cs", "2a", 0, 0, 0], ["Rb", "4e", 0, 0, 0.3389], ["I", "4e", 0, 0, 0.1717], ["Br", "2b", 0, 0, 0.5]], "relaxed_in": "r²SCAN+rVV10", "starting_structure": "a calculated one, made by putting other elements into a structure from the Materials Project or the Crystallography Open Database and relaxing it with the learned potential PET-OMat"}, "ground_state": {"method": "r²SCAN+rVV10", "program": "dft", "energy_above_hull_meV_per_atom": 24, "magnetic_order": "none"}, "notes_on_the_results": {"notes": ["Every transition is moved up by 0.54 eV, which makes the least direct gap 4.92 eV, as in HSE06. That is also its band gap.", "The transition across r²SCAN+rVV10's least direct gap, at Γ, is allowed: its Kane energy 2|p|²/m is 3.42 eV, as a mean over polarisations (5.1 across c and 0.00 along c). That is summed over the 2 transitions within about 0.03 eV of the lowest. Another strong transition lies only 0.06 eV higher, and isn't counted.", "The polarisations' onsets lie close together: their spread, from where one reaches 1 per μm to where all do, is 0.05 eV.", "Up to 12 eV, the mean ε₂, smoothed by 0.1 eV, has peaks of 4.0 at 7.3 eV and 4.0 at 9.3 eV.", "Spin–orbit coupling, which is left out, narrows the least direct gap by 0.33 eV, and may move the onsets by as much."]}, "run_times": {"this_property": ["HSE06 single point with band energies (6 atoms, 25 k-points, bands at 4 k-points): 13 s on 16 vCPUs (Intel Xeon).", "r²SCAN+rVV10 single point with independent-particle optics (6 atoms, 64 k-points, 82 bands, k·p interpolation between the k-points): 41 s on 4 vCPUs (Intel Xeon).", "r²SCAN+rVV10 single point with independent-particle optics (6 atoms, 64 k-points, 1 k-point for the optics, 22 empty bands): 15 s on 4 vCPUs (Intel Xeon).", "Together these used 7.2 vCPU-minutes."]}}